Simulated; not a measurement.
{"formula": "KCdRuCl6", "space_group": "P312", "property": "magnetic ordering temperature, exchange couplings and magnons", "method": {"name": "r²SCAN+rVV10 fit to collinear orders' energies, with a classical Monte Carlo", "program": "The DFT code and UppASD 6.0.2", "known_error": "On insulators in our tests, it came within a quarter of the measured ordering temperature for 8 of 17, and was mostly too high."}, "notes": ["These values belong to the calculated collinear order, which may well not be the real one, and another order would have others.", "The couplings are from the energies of collinear orders, with the relaxed crystal held. 14 runs were made, in cells of up to 36 atoms. The k-meshes have 24 to 48 points.", "The model leaves out anisotropy, which can hold a collinear order against a small gain.", "The Curie–Weiss temperature is much rougher than an ordering temperature, and can have the wrong sign where couplings compete.", "A coupling's neighbours are the number of such pairs that an atom of its first site has, on average.", "With the same couplings, quantum spins S would have mean-field and Curie–Weiss temperatures (S + 1)/S times as large as these classical ones.", "The remaining notes are on the crystal's structure and ground state.", "Without a U, the gap in r²SCAN+rVV10 of a compound with moments on an open d shell can be several times too narrow.", "r²SCAN+rVV10 can choose the wrong magnetic order, or give one to a crystal that really has none."], "caution": "Some of these results are doubtful; see the notes after them.", "structure": {"cell": {"a": 6.523, "c": 6.643}, "sites": [["K", "1a", 0, 0, 0], ["Cd", "1d", "1/3", "2/3", 0.5], ["Ru", "1f", "2/3", "1/3", 0.5], ["Cl", "6l", 0.3751, 0.0302, 0.2952]], "relaxed_in": "r²SCAN+rVV10", "starting_structure": "a calculated one from the Alexandria database"}, "values": {"neel_temperature_K": null, "mean_field_temperature_K": null, "curie_weiss_temperature_K": -10.0, "model_keeps_the_order": false, "magnon_bandwidth_meV": null, "mean_spins_with_what_they_induce_μB": {"Ru": 1.0}, "chief_couplings": [{"pair": "Ru–Ru", "distance_Å": 6.52, "neighbours": 6, "spins": "67% opposed", "J_meV": -0.28}, {"pair": "Ru–Ru", "distance_Å": 6.64, "neighbours": 2, "spins": "opposed", "J_meV": -0.43}, {"pair": "Ru–Ru", "distance_Å": 9.31, "neighbours": 6, "spins": "33% opposed", "J_meV": 0.0}]}, "ground_state": {"method": "r²SCAN+rVV10", "program": "dft", "energy_above_hull_meV_per_atom": 36, "magnetic_order": "antiferromagnetic"}, "notes_on_the_results": {"notes": ["They are fitted to E = −Σ J e·e over pairs of unit vectors, so a positive J favours parallel spins. There are 4 couplings, out to 9.3 Å, which take in those of longer bonds. Of the couplings, 1 is too small to tell from none, and taken as none. The fit misses the energies by 0.00 meV per spin, where those energies span 2.0 meV per spin.", "All of one atom's couplings add up to: Ru +1.41 meV. In such a sum each counts as positive where it favours this order. In the model, parallel spins lie 2.0 meV per spin above this order, with the structure held.", "Cooled in UppASD, the model ends in a spiral or canted state, 0.14 meV per spin below this order. That gain is 16.4% of the cooled state's energy. In that state the Ru–Ru pairs at 6.52 Å that are parallel in this order have a mean cosine of −0.50, and the Ru–Ru pairs at 6.52 Å that are opposed in this order have a mean cosine of −0.50.", "In a classical Monte Carlo (UppASD) the cooled state orders at 3.7 K, against 6.5 K in mean field. Since that state isn't the collinear order that was calculated, neither of its temperatures is given as a value.", "The remaining notes are on the crystal's structure and ground state.", "The ground state leaves out spin–orbit coupling, which is strong on Ru, and can change or remove the moments, and with them the order and any gap."]}, "run_times": {"this_property": ["r²SCAN+rVV10 single point, 14 runs (spin-polarised): from 10 s (18 atoms, 48 k-points) to 6.2 min (36 atoms, 24 k-points) on 16 vCPUs, summing to 14 min.", "UppASD, classical Heisenberg Monte Carlo temperature scan with the model's ground state (2 spins and 14 couplings per cell, supercells of some thousands of spins): 30 s on 16 vCPUs (AMD EPYC).", "Together these used 3.8 vCPU-hours."]}}